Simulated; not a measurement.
{"formula": "Ba4HfO6", "space_group": "R-3c", "property": "core-level shift in X-ray photoemission", "of": {"line": "Ba 3d", "reference": "barium, in space group 229"}, "method": {"name": "r²SCAN without spin–orbit coupling, with a core electron taken out of one atom in a supercell of 44 atoms, and the valence electrons relaxed (ΔSCF). Our own script subtracts the reference crystal's result", "program": "VASP 6.6.1, with our DFT code and pydefect 0.10.1 for a charged supercell's images", "known_error": "In our tests on 16 lines of oxides with a gap, 11 shifts were 0.4 to 1.5 eV above the measured ones, by 1.1 on average, and the others, which were Ti's and those of the narrow-gap Bi₂O₂Se, were up to 0.8 below them."}, "notes": ["The hole leaves the supercell charged. The screening part includes a correction of +0.56 eV for its periodic images, with the electrons' permittivity of 3.9 to 4.2 that our DFT code gives in r²SCAN.", "Counted from the valence band's top, as the known error's measurements of such crystals are too, a shift tells as much of that top as of the atom's charge. Counted from the Fermi level, as most spectra are, the line would lie higher by up to that top's real distance from the conduction band. The top is r²SCAN's, whose error differs between kinds of state, so a small shift between two crystals with unlike tops may be the functional's.", "The sites of Ba are numbered as the structure lists them, and a value without a site is the mean over its atoms.", "A positive shift is a higher binding energy than the reference's. The initial-state part is from the level's depth in the ground state, and the screening part is positive where the hole is screened less well than in the reference. Satellites, vibrations and surfaces are left out.", "The level's depth is from the crystal's own cell, and the screening part from two runs of the supercell with the same settings, with the hole and without. There the hole's atom is a species of its own, and the others may have softer PAW files.", "The reference was calculated at its measured structure.", "The remaining notes are on the crystal's structure and ground state.", "The gap in r²SCAN is typically 20 to 30% too narrow, by our tests."], "structure": {"cell": {"a": 10.391, "c": 12.909}, "sites": [["Ba", "6a", 0, 0, 0.25], ["Ba", "18e", 0.3612, 0, 0.25], ["Hf", "6b", 0, 0, 0], ["O", "36f", 0.0229, 0.1762, 0.4043]], "relaxed_in": "r²SCAN", "starting_structure": "a calculated one from the Alexandria database"}, "values": {"binding_energy_from_the_valence_band_top_eV": 778.26, "binding_energy_shift_eV": -2.24, "initial_state_part_eV": -3.98, "screening_part_eV": 1.74, "binding_energy_from_the_valence_band_top_by_site_eV": {"Ba1": 777.82, "Ba2": 778.41}, "binding_energy_shift_by_site_eV": {"Ba1": -2.68, "Ba2": -2.09}, "initial_state_part_by_site_eV": {"Ba1": -4.33, "Ba2": -3.86}, "screening_part_by_site_eV": {"Ba1": 1.64, "Ba2": 1.78}, "counted_from": "the valence band's top", "reference_counted_from": "the Fermi level"}, "ground_state": {"method": "r²SCAN", "program": "our DFT code", "energy_above_hull_meV_per_atom": 58, "magnetic_order": "none"}, "run_times": {"this_property": ["Our DFT code, r²SCAN DFPT permittivity and Born charges with their ground state (22 atoms, 3×3×3 k-mesh, further k-points of its own for the field's response): 22 s on 16 vCPUs (AMD EPYC).", "pydefect, image-charge correction: 2 s on 4 vCPUs (Intel Xeon).", "Its runs, timed or not, include those on its reference."]}}